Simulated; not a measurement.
{"formula": "La2CoO4", "space_group": "Cmce", "property": "band gap", "method": {"name": "HSE06, without phonons or spin–orbit coupling", "program": "dft", "known_error": "In our tests on 44 magnetic insulators of 3d metals, HSE06 missed the measured gap, mostly an edge of absorption, by 0.7 eV on average, and was usually too wide."}, "notes": ["Excitations within a partly filled d shell can absorb light far below this gap.", "Coordinates of k are in the reciprocal axes of the conventional cell.", "The remaining notes are on the crystal's structure and ground state.", "r²SCAN+U can choose the wrong magnetic order, or give one to a crystal that really has none."], "values": {"band_gap_eV": 3.31, "gap_type": "direct", "valence_top_at": "zone-boundary point k = (0, 1, 0)", "conduction_bottom_at": "zone-boundary point k = (0, 1, 0)", "least_direct_gap_eV": 3.31, "sizes_of_the_largest_moments_within_atomic_spheres_μB": {"Co": 2.51}}, "measured": ["Measured: ordered moment 2.9 μB (for Co)."], "structure": {"cell": {"a": 5.465, "b": 12.581, "c": 5.672}, "sites": [["La", "8f", 0, 0.1379, 0.4839], ["Co", "4a", 0, 0, 0], ["O", "8e", 0.25, 0.484, 0.25], ["O", "8f", 0, 0.1814, 0.0653]], "relaxed_in": "r²SCAN+U (U = 2.3 eV on Co)", "starting_structure": "a calculated one from the Open Quantum Materials Database"}, "ground_state": {"method": "r²SCAN+U", "program": "dft", "energy_above_hull_meV_per_atom": 13, "band_gap_eV": 2.5, "magnetic_order": "antiferromagnetic"}, "run_times": {"this_property": ["HSE06 single point with band energies (14 atoms, 36 k-points, bands at 2 k-points, spin-polarised): 64 s on 16 vCPUs (AMD EPYC)."]}}